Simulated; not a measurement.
{"formula": "GdCu5", "space_group": "F-43m", "property": "orbital make-up of the electronic states", "method": {"name": "r²SCAN, with Löwdin's projections of the states", "program": "our DFT code", "known_error": "In our tests on 61 crystals, our DFT code and VASP agreed within 0.05 eV on a centre and 1 point on a share nine times in ten, but another choice of orbitals often changes a share by 10 to 60% of itself, and typically moves a centre by 0.1 eV, or by 0.3 for an early metal's d and 0.7 for a metal's p."}, "notes": ["Our DFT code projects the states on free atoms' orbitals, made orthogonal by Löwdin's method, and our own script averages over energy, so counts and shares are approximate.", "A shell's centre is the mean energy of the middle 80% of its filled states, over all its element's atoms, and its marks are the means around their 10% and 90% points. Its count includes its share of the bonds, so a formally empty shell has one too.", "r²SCAN puts Gd's filled 4f states about 3 eV too high, and its empty ones too low.", "Energies are from the Fermi level, and states are counted down to −12 eV, or −17 for Gd 5d. A shell may have gaps between its marks, so its centre is a mean and needn't be a level. Weight in a distant band can pull a mark far out, and the centre too.", "Densities of states are of both spins, and are converged to about 5%, except beside narrow peaks and in dips. Those at the Fermi level are averaged over about 0.1 eV, so beside a steep edge they take in its tail.", "The d shell of Gd is wide enough to take in part of the neighbours' states, so its weight in the filled states and at the Fermi level can be too high.", "These states are calculated without spin–orbit coupling, which would split Gd 4f.", "The remaining notes are on the crystal's structure and ground state.", "r²SCAN can choose the wrong magnetic order in a metal."], "caution": "Some of these results are doubtful; see the notes after them.", "values": {"filled_shells": {"Gd 5d": {"electrons_per_atom": 2.7, "centre_eV": -2.76, "lower_mark_eV": -5.4, "upper_mark_eV": -0.2}, "Gd 4f": {"electrons_per_atom": 7.1, "centre_eV": -4.94, "lower_mark_eV": -5.0, "upper_mark_eV": -4.7}, "Cu 3d": {"electrons_per_atom": 9.7, "centre_eV": -3.07, "lower_mark_eV": -4.3, "upper_mark_eV": -2.1}}, "states_at_the_fermi_level_per_eV_per_atom": 0.46, "mean_states_per_eV_per_atom_in_ranges_from_the_fermi_level": {"−1.5 to 0 eV": 0.34, "−0.3 to 0 eV": 0.61, "0 to 0.3 eV": 0.37, "0 to 1.5 eV": 0.26}, "shares_at_the_fermi_level_percent": {"Gd 5d": 32, "Cu 3d": 23, "Gd 4f": 1, "the rest": 43}, "states_at_the_fermi_level_per_eV_per_atom_of_its_element": {"Gd 5d": 0.9, "Gd 4f": 0.039, "Cu 3d": 0.13}}, "structure": {"cell": {"a": 7.003}, "sites": [["Gd", "4a", 0, 0, 0], ["Cu", "4c", 0.25, 0.25, 0.25], ["Cu", "16e", 0.6234, 0.6234, 0.6234]], "relaxed_in": "r²SCAN", "starting_structure": "a calculated one from the Open Quantum Materials Database"}, "ground_state": {"method": "r²SCAN", "program": "our DFT code", "energy_above_hull_meV_per_atom": 26, "magnetic_order": "antiferromagnetic"}, "notes_on_the_results": {"notes": ["Within 1.5 eV of the Fermi level the density of states, per eV and atom and averaged over about 0.1 eV, is highest (0.63) at −0.15 eV. It stays above half of that from −0.53 to +0.72 eV. Within 1.5 eV of the Fermi level it is lowest (0.048) at +1.15 eV.", "The rest of the states lies in shells that aren't named, such as most elements' outer s, or in no orbital, as between the atoms. At the Fermi level it is so large that the named shells are a poor description. Most metals' empty p shells aren't projected on, so their neighbours' counts and shares take in part of that weight.", "The remaining notes are on the crystal's structure and ground state.", "The crystal lies 26 meV per atom above another structure of this formula, a measured one (COD 1524183) in space group P6/mmm."]}, "run_times": {"this_property": ["Our DFT code, r²SCAN single point with density of states, 2 runs (12 atoms, 16×16×16 k-mesh for the density of states, spin-polarised): 3.5 min (9×9×9 k-mesh) and 7.2 min (13×13×13 k-mesh) on 16 vCPUs (AMD EPYC).", "Our DFT code, r²SCAN single point with density of states (12 atoms, 13×13×13 k-mesh, 16×16×16 k-mesh for the density of states, spin-polarised): 6.5 min on 32 vCPUs (AMD EPYC).", "Together these used 6.3 vCPU-hours."]}}